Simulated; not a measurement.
{"step": "Ti(N(CH3)2)2(NH3)* → Ti(HN(CH3)2)(N(CH3)2)(NH2)*", "face": "TiN(100)", "about": "Part of a network of reactions for the thermal atomic layer deposition of TiN on itself. The slab was cut from the crystal at rev-vdW-DF2's lattice (a = 4.230 Å), and is 6.4 Å thick, with its lowest 50% of atoms held and N and Ti outermost. In rev-vdW-DF2 it had the lowest surface energy of 6 endings with the film's own formula, of 6 low-index faces that aren't polar, each in its smallest cell. In rev-vdW-DF2's tests of this slab with Cl, CO and an adatom, a finer k-mesh than the energies' moved an energy of adsorption by up to 0.03 eV (1.4%), a wider cell (where the site was the same) by 0.010 eV (0.5%), and more held layers by 0.12 eV (6.2%), where the percentages are of those energies' mean size. Its low work function can bring the program's warning of density in the vacuum, but 7.5 Å more vacuum moved the energies of NH₃, NH₂ and Br by under 0.001 eV (0.1% of their binding). Vibrations are taken on a rigid slab, so by the reduced mass the stretch of a bond to one of its N, other than H's, can be a quarter or more too low.", "method": "Plane-wave PAW DFT in our DFT code. rev-vdW-DF2 made the structures and vibrations, from starts that learned potentials proposed, and r²SCAN+rVV10, optB88-vdW and RPBE are single points on those structures. optB88-vdW is close kin to rev-vdW-DF2, so their agreement shows little, and RPBE has no dispersion, so it binds large fragments too weakly. A star marks what is adsorbed. Each fragment is alone in its cell on a clean face, where a film that grows is crowded and rough. Energies are electronic, with no zero-point energy unless they say so. The slab is Ti48N48, with its lowest 48 atoms held, in a cell of 1.07 nm² by 25 Å, with a dipole correction. Its k-mesh is 2×2 shifted for structures and 3×3 for energies, which are extrapolated from a Gaussian smearing of 0.2 eV. Each energy had a search for lower electronic states. rev-vdW-DF2's also tested for a magnet, and the other methods have spin only where it found one. Wavenumbers are with the slab held still, so by the reduced mass the stretch of a bond to one of its atoms is too low, by up to about half where that atom is much the lighter. Reactants and products are each at their lowest found, and apart, from runs that aren't among those timed here. Atoms count as bonded within 1.22 times the sum of their covalent radii plus 0.1 Å, and hollows of different stacking aren't told apart.", "search": "The learned potential PET-MAD began 18 scans and 40 guesses with the bonds half made, and refined the lowest, which it also tried at 24 other places. Another learned potential climbed from 32 copies of the lowest tops. DFT tried 2 of the lowest paths, and a lower one may exist. Moves between sites and conformers are taken to be faster than the step. One calculator jumped between all these structures, which is the likely cause of any warning on its trajectory's energy.", "known_errors": ["Against 15 barriers of small molecules on Ru, Rh, Ir and NiAl, derived from measurements (three are those of functionals that match molecular beams, one of them RPBE), the mean absolute error was 0.41 eV (46% of the mean size) in rev-vdW-DF2, 0.50 (55%) in r²SCAN+rVV10, 0.35 (39%) in optB88-vdW and 0.16 (18%) in RPBE. On average rev-vdW-DF2 put the 7 from the gas 0.56 eV (77%) too low, the 5 splittings on the surface 0.29 eV (31%) too low and the 3 recombinations 0.28 eV (22%) too high. In rev-vdW-DF2, 29 differences between them of over 0.2 eV (0.87 on average) were 58% off, and 86% had the right sign. So rev-vdW-DF2 missed our pass mark (0.2 eV and 25%, with differences under 50% off and 85% right in sign). RPBE met it. Trends between faces are barely tested. No measured case had a halogen, a precursor or a large ligand, or was on Mo or a silicide.", "In all 26 whole reactions that were checked against tabulated enthalpies (of metal halides, carbonyls and RuO₄), all four methods put the way from the gaseous precursor to the film too far uphill, by a mean 1.6 to 1.9 eV a molecule (47% to 57% of the mean size). Their spread doesn't show this error, and how it's shared among the steps is unknown.", "A random 162 steps were searched again on PET-MAD alone, about three times as hard and from another seed. In rev-vdW-DF2 its top was over 0.1 eV lower (about 14% of a typical barrier) in 24, and that much higher in 11. Only 10 of the lower ones were converged saddles that lead to the products, and those were at most 0.5 eV lower.", "As a test of the program alone, VASP made r²SCAN+rVV10 single points on the same structures for 1099 steps of smaller fragments without spin. Its barriers differed from our DFT code's by a mean 0.004 eV (0.6% of their mean size), and by at most 0.03."], "outcome": "The top is a saddle that was converged on DFT's forces, with a negative curvature along its mode. DFT relaxations from its two sides gave the structures before and after it. Those could stop at 0.05 eV/Å, so either may be a shelf and no true minimum.", "top_above_the_reactants_eV": {"rev-vdW-DF2": 0.94, "r²SCAN+rVV10": 0.99, "optB88-vdW": 0.99, "RPBE": 0.73, "range": "0.26 eV, 28% of their mean size (0.05 eV without RPBE)"}, "reaction_energy_eV": {"rev-vdW-DF2": -0.05, "r²SCAN+rVV10": -0.06, "optB88-vdW": -0.05, "RPBE": -0.24, "range": "0.19 eV, of values near zero (0.01 eV without RPBE)", "signs": "agree"}, "rates": {"about": "By transition-state theory, at kT/h over the highest in free energy of the top and the two sides, with no tunnelling, diffusion or count of equivalent paths. Where two fragments meet, a constant is per site, and is to be multiplied by both coverages. The adsorbate's atoms vibrate harmonically on a rigid slab, with imaginary modes and those under 50 cm⁻¹ raised to that, which understates the entropy of what is loosely bound.", "°C": [200, 300, 400], "forward": {"rev-vdW-DF2_zero_point_change_to_the_top_eV": -0.14, "rev-vdW-DF2_prefactor_over_the_top_at_300_°C_per_s": "1.3e+13", "log10_rate_constant_per_s": {"rev-vdW-DF2": [4.5, 6.0, 7.1], "r²SCAN+rVV10": [4.0, 5.7, 6.8], "optB88-vdW": [4.0, 5.7, 6.8], "RPBE": [6.8, 7.9, 8.7], "range": [2.8, 2.2, 1.9], "range_without_RPBE": [0.5, 0.3, 0.3]}}, "backward": {"rev-vdW-DF2_zero_point_change_to_the_top_eV": -0.17, "rev-vdW-DF2_prefactor_over_the_top_at_300_°C_per_s": "2.2e+13", "log10_rate_constant_per_s": {"rev-vdW-DF2": [4.5, 6.1, 7.2], "r²SCAN+rVV10": [4.0, 5.7, 6.9], "optB88-vdW": [4.1, 5.8, 6.9], "RPBE": [4.8, 6.3, 7.4], "range": [0.8, 0.6, 0.5], "range_without_RPBE": [0.5, 0.4, 0.3]}}}, "in_rev-vdW-DF2": {"apart": {"Ti(N(CH3)2)2(NH3)*": "Ti to 1 N and 4 Ti; N to 1 Ti (×2)", "Ti(HN(CH3)2)(N(CH3)2)(NH2)*": "Ti to 1 N and 4 Ti; N to 1 Ti (×2)"}, "along_the_path": {"before": {"eV_against_the_top_on_the_structures_mesh": -0.27, "parting_N20–H21_Å": 1.03, "forming_N6–H21_Å": 2.45, "bonded": "Ti to 1 N and 4 Ti; N to 1 Ti (×2)"}, "top": {"eV_against_the_top_on_the_structures_mesh": 0.0, "parting_N20–H21_Å": 1.23, "forming_N6–H21_Å": 1.42, "bonded": "Ti to 1 N and 4 Ti; N to 1 Ti (×2)"}, "after": {"eV_against_the_top_on_the_structures_mesh": -0.94, "parting_N20–H21_Å": 2.52, "forming_N6–H21_Å": 1.03, "bonded": "Ti to 1 N and 4 Ti; N to 1 Ti (×2)"}}, "at_the_top": {"bonds_to_the_slab_Å": {"Ti1–N(s)": [1.94], "Ti1–Ti(s)": [2.82, 2.9, 3.03, 3.2], "N15–Ti(s)": [2.27], "N20–Ti(s)": [2.35]}, "own_bonds_Å": {"Ti1–N6": 2.1, "C2–N6": 1.45, "N6–C7": 1.46, "Ti1–N15": 2.06, "C11–N15": 1.46, "N15–C16": 1.47, "Ti1–N20": 2.33, "Ti1–H21": 2.08, "N20–H21": 1.23}, "bader_charge_e": 0.05, "bader_charges_e": {"Ti1": 1.35, "C2": 0.35, "N6": -1.14, "C7": 0.33, "C11": 0.32, "N15": -1.17, "C16": 0.31, "N20": -1.25}, "work_function_eV": {"clean": 3.17, "with_it": 2.88}, "d_band_centre_of_the_bonded_atoms_when_clean_eV": 0.79, "largest_move_of_a_slab_atom_Å": 0.13, "wavenumbers_cm-1": "1014i 46 63 81 86 97 112 134 144 156 183 195 227 235 243 263 270 282 294 321 345 405 417 466 502 522 647 739 903 921 1024 1042 1056 1063 1105 1106 1114 1148 1203 1222 1365 1385 1389 1408 1411 1415 1420 1424 1435 1437 1445 1450 1463 1564 1664 2801 2808 2842 2850 2874 2883 2889 2901 2926 2973 3003 3015 3321 3407", "structure_Å": "Ti1 0.00 0.00 1.95; C2 -0.34 -2.59 3.86; H3 -0.64 -3.10 2.93; H4 -1.04 -2.91 4.67; H5 0.67 -2.96 4.13; N6 -0.36 -1.16 3.66; C7 -0.07 -0.42 4.89; H8 -0.08 0.67 4.69; H9 0.92 -0.67 5.31; H10 -0.83 -0.62 5.68; C11 2.24 1.93 2.86; H12 2.16 1.87 3.96; H13 1.55 2.70 2.49; H14 3.28 2.24 2.63; N15 1.93 0.64 2.23; C16 2.80 -0.38 2.83; H17 2.52 -1.39 2.48; H18 3.87 -0.21 2.54; H19 2.76 -0.36 3.93; N20 -2.30 -0.12 2.29; H21 -1.58 -0.66 3.13; H22 -3.09 -0.78 2.24; H23 -2.68 0.78 2.58; Ti(s) 2.01 0.66 -0.03; Ti(s) -2.26 -0.18 -0.06; Ti(s) 0.30 -1.93 -0.08; Ti(s) -0.56 2.39 -0.10; N(s) -0.12 0.23 0.02"}}, "run_times": ["a search for a fragment's poses with the learned potential PET-MAD (119 atoms): 706 s on 16 vCPUs (AMD EPYC).", "a search for a step's saddles with the learned potential PET-MAD (119 atoms): 667 s on 16 vCPUs (Intel Xeon).", "rev-vdW-DF2 search for a saddle and its ends in our DFT code, with the learned potential PET-MAD choosing the steps (119 atoms): 957 s on 16 vCPUs (AMD EPYC).", "rev-vdW-DF2 relaxation of a slab in our DFT code (96 atoms): 72 s on 16 vCPUs (Intel Xeon).", "rev-vdW-DF2 single point on a slab in our DFT code, with a search for lower electronic states, 3 runs (96 to 119 atoms): 53 to 1,133 s each on 16 vCPUs (AMD EPYC, Intel Xeon).", "r²SCAN+rVV10 single point on a slab in our DFT code, with a search for lower electronic states, 2 runs (96 to 119 atoms): 141 to 286 s each on 16 vCPUs (AMD EPYC, Intel Xeon).", "optB88-vdW single point on a slab in our DFT code, with a search for lower electronic states, 2 runs (96 to 119 atoms): 53 to 137 s each on 16 vCPUs (AMD EPYC, Intel Xeon).", "RPBE single point on a slab in our DFT code, with a search for lower electronic states, 2 runs (96 to 119 atoms): 59 to 125 s each on 16 vCPUs (AMD EPYC, Intel Xeon).", "searches for saddles and their ends with a learned potential, and not DFT (119 atoms): 8 s on one shared H100.", "rev-vdW-DF2 force constants of an adsorbate by finite differences in our DFT code, 4 runs (119 atoms): 664 to 1,778 s each on 16 vCPUs (AMD EPYC, Intel Xeon)."]}